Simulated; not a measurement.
{"series": "Reduction of Ru(IV) with only water's ligands, at a net charge of q, to Ru(III), with a proton for each electron", "what_changes": "the net charge q, by protons", "about": "These values are gathered from the members' own records, and the series may have further members that aren't given here. A pair of members is compared in the methods that have both. The methods disagree on it if two put it in opposite orders, each by more than any stated margin, and it's otherwise too close to tell if one is within that margin. Signs are counted likewise. A percentage is null where the mean size is within the margin. Agreement between methods doesn't show that they're right.", "quantities": [{"quantity": "standard potential against the hydrogen electrode, in V, with 12 outer waters", "methods_and_checks": ["Single points in def2-TZVPD and SMD water, with any CCSD(T) in a local approximation (DLPNO) and near its basis limit, on B3LYP-D4's structures and vibrations of the lowest forms that a learned potential proposed, at 25 °C. Any CCSD(T) has ωB97M-V's outer waters. All methods share their arrangements, which scatter by about 6 kJ/mol a solute, so small differences between members may be chance. Against 76 potentials that were measured, or follow from measured constants, ωB97M-V's values with 12 outer waters were 0.20 V off on average (34% of their mean size), with a mean error of +0.12. The other methods' average misses were: PBE0-D3(BJ) 0.19, r²SCAN-D4 0.31, CCSD(T) 0.08 (on 12). Between like-charged cases that differ only in the ion or the ligand, the 104 changes were off by 35% of their measured mean size, and 96% of the 83 of 0.2 V or more had the right sign. Within one oxidation state, the 46 changes were off by 14% of their measured mean size, and 100% of the 35 of 0.2 V or more had the right sign. The check of ωB97M-V, whose marks were 0.3 V, 50% and 85%, was passed."], "members": [{"member": "q = +2", "note": "[RuO(H₂O)₅]²⁺ + H⁺ + e⁻ ⇌ [Ru(OH)(H₂O)₅]²⁺.", "ωB97M-V": 1.32, "PBE0-D3(BJ)": 1.08, "r²SCAN-D4": 0.71}, {"member": "q = +1", "note": "[Ru(OH)₃(H₂O)₃]⁺ + H⁺ + e⁻ ⇌ [Ru(OH)₂(H₂O)₄]⁺.", "ωB97M-V": 1.18, "PBE0-D3(BJ)": 0.89, "r²SCAN-D4": 0.45}, {"member": "q = 0", "note": "[Ru(OH)₄(H₂O)₂] + H⁺ + e⁻ ⇌ [Ru(OH)₃(H₂O)₃].", "ωB97M-V": 0.81, "PBE0-D3(BJ)": 0.53, "r²SCAN-D4": 0.1}, {"member": "q = −1", "note": "[Ru(OH)₅(H₂O)]⁻ + H⁺ + e⁻ ⇌ [Ru(OH)₄(H₂O)₂]⁻.", "ωB97M-V": 0.81, "PBE0-D3(BJ)": 0.53, "r²SCAN-D4": 0.1}], "agreement": {"margin": 0.05, "all methods": {"on_each_member's_sign": {"agree": 4, "disagree": 0}, "on_each_pair's_order": {"agree": 5, "disagree": 0, "too_close_to_tell": 1}}, "PBE0-D3(BJ) against ωB97M-V": {"on_each_member's_sign": {"agree": 4, "disagree": 0}, "on_each_pair's_order": {"agree": 5, "disagree": 0, "too_close_to_tell": 1}, "mean_difference": -0.272, "mean_absolute_difference_as_percent_of_the_mean_size": 26.5, "mean_absolute_difference_in_changes_between_members_as_percent_of_their_mean_size": 7.9}, "r²SCAN-D4 against ωB97M-V": {"on_each_member's_sign": {"agree": 4, "disagree": 0}, "on_each_pair's_order": {"agree": 5, "disagree": 0, "too_close_to_tell": 1}, "mean_difference": -0.69, "mean_absolute_difference_as_percent_of_the_mean_size": 67.0, "mean_absolute_difference_in_changes_between_members_as_percent_of_their_mean_size": 18.9}}}, {"quantity": "standard potential against the hydrogen electrode, in V, with no outer waters", "methods_and_checks": ["Single points in def2-TZVPD and SMD water, with any CCSD(T) in a local approximation (DLPNO) and near its basis limit, on B3LYP-D4's structures and vibrations of the lowest forms that a learned potential proposed, at 25 °C. Each species' form was chosen by ωB97M-V, allowing for outer waters, and so needn't be its lowest without them, or in another method. Against 76 potentials that were measured, or follow from measured constants, ωB97M-V's values with no outer waters were 0.47 V off on average (83% of their mean size), with a mean error of +0.43. The other methods' average misses were: PBE0-D3(BJ) 0.36, r²SCAN-D4 0.27, LC-ωPBE-D3(BJ) 0.44, CCSD(T) 0.29 (on 12). Between like-charged cases that differ only in the ion or the ligand, the 104 changes were off by 29% of their measured mean size, and 99% of the 83 of 0.2 V or more had the right sign. Within one oxidation state, the 46 changes were off by 18% of their measured mean size, and 100% of the 35 of 0.2 V or more had the right sign. The check of ωB97M-V, whose marks were 0.3 V, 50% and 85%, was missed."], "members": [{"member": "q = +2", "note": "[RuO(H₂O)₅]²⁺ + H⁺ + e⁻ ⇌ [Ru(OH)(H₂O)₅]²⁺.", "ωB97M-V": 1.27, "PBE0-D3(BJ)": 1.04, "r²SCAN-D4": 0.68, "LC-ωPBE-D3(BJ)": 1.23}, {"member": "q = +1", "note": "[Ru(OH)₃(H₂O)₃]⁺ + H⁺ + e⁻ ⇌ [Ru(OH)₂(H₂O)₄]⁺.", "ωB97M-V": 1.13, "PBE0-D3(BJ)": 0.83, "r²SCAN-D4": 0.38, "LC-ωPBE-D3(BJ)": 1.03}, {"member": "q = 0", "note": "[Ru(OH)₄(H₂O)₂] + H⁺ + e⁻ ⇌ [Ru(OH)₃(H₂O)₃].", "ωB97M-V": 0.75, "PBE0-D3(BJ)": 0.47, "r²SCAN-D4": 0.02, "LC-ωPBE-D3(BJ)": 0.67}, {"member": "q = −1", "note": "[Ru(OH)₅(H₂O)]⁻ + H⁺ + e⁻ ⇌ [Ru(OH)₄(H₂O)₂]⁻.", "ωB97M-V": 0.52, "PBE0-D3(BJ)": 0.23, "r²SCAN-D4": -0.22, "LC-ωPBE-D3(BJ)": 0.43}], "agreement": {"margin": 0.05, "all methods": {"on_each_member's_sign": {"agree": 2, "disagree": 1, "too_close_to_tell": 1}, "on_each_pair's_order": {"agree": 6, "disagree": 0}}, "PBE0-D3(BJ) against ωB97M-V": {"on_each_member's_sign": {"agree": 4, "disagree": 0}, "on_each_pair's_order": {"agree": 6, "disagree": 0}, "mean_difference": -0.275, "mean_absolute_difference_as_percent_of_the_mean_size": 30.0, "mean_absolute_difference_in_changes_between_members_as_percent_of_their_mean_size": 8.4}, "r²SCAN-D4 against ωB97M-V": {"on_each_member's_sign": {"agree": 2, "disagree": 1, "too_close_to_tell": 1}, "on_each_pair's_order": {"agree": 6, "disagree": 0}, "mean_difference": -0.702, "mean_absolute_difference_as_percent_of_the_mean_size": 76.6, "mean_absolute_difference_in_changes_between_members_as_percent_of_their_mean_size": 18.6}, "LC-ωPBE-D3(BJ) against ωB97M-V": {"on_each_member's_sign": {"agree": 4, "disagree": 0}, "on_each_pair's_order": {"agree": 6, "disagree": 0}, "mean_difference": -0.0775, "mean_absolute_difference_as_percent_of_the_mean_size": 8.4, "mean_absolute_difference_in_changes_between_members_as_percent_of_their_mean_size": 7.2}}}]}